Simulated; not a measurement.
{"formula": "Ca2NiTiO6", "space_group": "R-3", "property": "lattice thermal conductivity", "of": {"temperature_K": 300}, "method": {"name": "the phonons' Boltzmann equation with three-phonon, four-phonon and isotope scattering, and wave-like tunnelling between branches, on forces from r²SCAN+U", "program": "The DFT code, phono3py 4.13 and FourPhonon 1.3, with our own scripts for the force constants", "known_error": "In our test of r²SCAN near 300 K on 7 crystals with such strongly damped phonons, it was typically a factor of 1.4 from the measured value, and mostly too low."}, "notes": ["The crystal is taken as perfectly ordered, and any mixing of its elements on one kind of site, as in a solid solution, would usually lower the conductivity, and greatly if their masses differ widely.", "The conductivity is a mean over directions, for the perfect lattice as it is at 0 K, whether or not that survives to this temperature.", "The force constants were fitted to the forces in 142 randomly displaced supercells, with Born charges found by perturbation theory with r²SCAN+U.", "The strongest bonds set the cubic forces' share, which says little of a loosely held atom.", "The carriers' medians are weighted by the heat that each mode carries, and that of the free path needn't be the product of the other two. These medians follow whichever modes still carry the heat, so more scattering can raise them.", "Branches are counted from the lowest at each wavevector.", "The phonons' mesh has 1,215 wavevectors, and a listed mode's share of the heat is that of all its equivalent wavevectors together. The modes nearest Γ also stand for the longer waves that the mesh misses, so their shares, and those of the lowest frequencies, depend on the mesh. The four-phonon rates are sampled at random, so the lifetime and share of a mode that is scattered mostly that way can be far off.", "Tunnelling between branches is in the conductivity, and is left out of the shares of the heat and of the medians.", "Wavevectors q are in the reciprocal axes of the conventional cell.", "The remaining notes are on the crystal's structure and ground state.", "In a compound of low-spin Fe, Co or Ni without moments, the gap in r²SCAN+U can be too wide as well as too narrow."], "caution": "Some of these results are doubtful; see the notes after them.", "structure": {"cell": {"a": 5.331, "c": 12.808}, "sites": [["Ca", "6c", 0, 0, 0.2479], ["Ni", "3a", 0, 0, 0], ["Ti", "3b", 0, 0, 0.5], ["O", "18f", 0.008, 0.442, 0.7489]], "relaxed_in": "r²SCAN+U (U = 2.4 eV on Ni and 1.4 eV on Ti)", "starting_structure": "a calculated one from the Alexandria database"}, "values": {"conductivity_W_per_m_K": 3.0, "conductivity_by_axis_W_per_m_K": {"a": 3.0, "b": 3.0, "c": 2.8}, "isotopically_pure_conductivity_W_per_m_K": 3.0, "conductivity_in_100_nm_grains_W_per_m_K": 2.9, "conductivity_by_axis_within_one_100_nm_grain_W_per_m_K": {"a": 3.0, "b": 3.0, "c": 2.7}, "frequency_below_which_heat_is_carried_in_100_nm_grains_cm-1": {"50%": 183, "90%": 385}, "percent_of_heat_by_the_lowest_three_branches_in_100_nm_grains": 31, "lattice_thermal_diffusivity_mm2_per_s": 0.98, "isochoric_heat_capacity_MJ_per_m3_K": 3.04, "heat_carriers": {"median_free_path_nm": 1.8, "median_speed_km_per_s": 2.8, "median_lifetime_ps": 0.67, "percent_of_heat_capacity_that_carries_half_the_heat": 8.1}, "frequency_below_which_heat_is_carried_cm-1": {"50%": 177, "90%": 383}, "percent_of_heat_by_frequency_cm-1": {"0 to 50": 6, "50 to 100": 17, "100 to 150": 21, "150 to 200": 11, "200 to 250": 10, "250 to 300": 11, "300 to 350": 8, "350 to 400": 8, "400 to 450": 4, "over 450": 4}, "percent_of_heat_by_branch": {"1": 9, "2": 16, "3": 7, "4": 4, "5": 11, "6": 3, "7 to 30": 51}, "modes_that_carry_the_most_heat": [{"branch": 2, "at": "q = (1/9, 0, 0)", "equivalent_wavevectors": 6, "frequency_cm-1": 38, "speed_km_per_s": 4.8, "lifetime_ps": 3.8, "percent_of_heat": 1.6}, {"branch": 5, "at": "q = (1/9, 1/9, 0)", "equivalent_wavevectors": 6, "frequency_cm-1": 120, "speed_km_per_s": 6.9, "lifetime_ps": 2.0, "percent_of_heat": 1.1}, {"branch": 2, "at": "q = (0, 1/9, 1/5)", "equivalent_wavevectors": 6, "frequency_cm-1": 45, "speed_km_per_s": 4.7, "lifetime_ps": 3.1, "percent_of_heat": 1.0}, {"branch": 5, "at": "q = (0, 0, 2/5)", "equivalent_wavevectors": 2, "frequency_cm-1": 86, "speed_km_per_s": 8.0, "lifetime_ps": 4.3, "percent_of_heat": 1.0}, {"branch": 2, "at": "q = (1/9, 1/9, 0)", "equivalent_wavevectors": 6, "frequency_cm-1": 63, "speed_km_per_s": 4.5, "lifetime_ps": 3.7, "percent_of_heat": 0.9}, {"branch": 5, "at": "q = (0, 1/9, 1/5)", "equivalent_wavevectors": 6, "frequency_cm-1": 92, "speed_km_per_s": 6.9, "lifetime_ps": 1.2, "percent_of_heat": 0.8}, {"branch": 3, "at": "q = (0, 0, 1/5)", "equivalent_wavevectors": 2, "frequency_cm-1": 43, "speed_km_per_s": 8.3, "lifetime_ps": 2.8, "percent_of_heat": 0.7}, {"branch": 5, "at": "q = (1/9, 0, 2/5)", "equivalent_wavevectors": 6, "frequency_cm-1": 112, "speed_km_per_s": 7.0, "lifetime_ps": 1.3, "percent_of_heat": 0.7}], "heat_capacity_weighted_anharmonic_linewidth_percent_of_frequency": 4.4, "cubic_forces_at_classical_thermal_displacements_percent_of_harmonic": 14, "four_phonon_percent_of_heat_carrying_phonons_scattering": 25, "tunnelling_percent_of_conductivity": 26}, "ground_state": {"method": "r²SCAN+U", "program": "dft", "energy_above_hull_meV_per_atom": 52, "magnetic_order": "none"}, "notes_on_the_results": {"notes": ["The conductivity would be 33% higher without four-phonon scattering, and 1% lower in the relaxation-time approximation.", "Our own correction for the longest sound waves, which phono3py's mesh samples poorly, gives 3% of the conductivity.", "The grains' walls are taken to scatter every phonon. The conductivity in grains includes 0.77 W/(m K) of tunnelling, which was calculated again with the walls' scattering added to the modes' widths. The values by axis within one grain include tunnelling.", "Tunnelling isn't calculated again for the mean values without four-phonon scattering and with one isotope of each element, but is held at 0.77 W/(m K).", "By the fitted force constants, the lowest optical mode at Γ is 57 cm⁻¹, with 91% of its kinetic energy on O; and the lowest mode of the waves that double the cell, at q = (0, 1/2, 1), is 79 cm⁻¹, with 65% of its kinetic energy on O and 35% on Ca. A mode can be low because its atoms are heavy, so these shares needn't show which atom is held most loosely.", "At 300 K its phonons are strongly damped. Heat then also shifts their frequencies, which is left out, and can change the value by a third or more.", "A separate calculation of its harmonic spectrum, by frozen waves, found no imaginary mode at its own wavevectors."]}, "run_times": {"this_property": ["Drawing of randomly displaced supercells: 2 s on 4 vCPUs (AMD EPYC).", "r²SCAN+U single point, 80 runs: from 9 s (50 atoms, 12 k-points) to 30 s (50 atoms, 16 k-points) on 16 vCPUs, summing to 19 min.", "r²SCAN+U single point, 66 runs: from 17 s (30 atoms, 18 k-points) to 64 s (40 atoms, 16 k-points) on 4 vCPUs (Intel Xeon), summing to 35 min.", "r²SCAN+U DFPT permittivity and Born charges with their ground state (10 atoms, 6×6×6 k-mesh, further k-points of its own for the field's response): 32 s on 16 vCPUs (Intel Xeon).", "phono3py and FourPhonon, phonon Boltzmann transport with three-phonon scattering and randomly sampled four-phonon processes, after a fit of force constants to given forces (10 atoms, 1,215 three-phonon q-points): 3.6 min on 16 vCPUs (AMD EPYC).", "Together these used 8.6 vCPU-hours."]}}